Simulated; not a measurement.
{"formula": "Ca2Au3Zn5", "space_group": "P-4m2", "property": "relaxed structure and formation energy", "method": {"name": "r²SCAN", "program": "dft", "known_error": "On alloys and other crystals with few anions or none in our tests, it missed measured formation enthalpies by 0.05 eV per atom and volumes by 1.5% on average. Its competing phases and elements may have used any of our builds. Put on one zero, their energies agreed within 0.13 meV per atom in nine of ten, but about one magnetic run in fifty ended in another state."}, "notes": ["A learned potential took the relaxation's first steps, and DFT finished it. No distortion of lower symmetry was looked for, except any that an order of spins or orbitals brings, so the crystal may be unstable against one.", "The values with spin–orbit coupling rest on a further run, with no atom moved. All the others leave it out.", "The hull is built from a list of measured and predicted phases of these elements, in the same method. Most of those were relaxed by a learned potential and then loosely by DFT, which in a few left the potential's cell as it was.", "In our tests the cohesive energies of 22 transition metals missed by 0.4 eV per atom on average, and a compound carries its elements' errors in proportion.", "The states at the Fermi level are averaged over about 0.1 eV.", "A label such as Au1 counts that element's sites, in the structure's order.", "The formation energy is relative to fcc Ca, fcc Au and hcp Zn.", "Our list of phases has no other structure of this formula, so none was compared."], "values": {"formation_energy_eV_per_atom": -0.413, "energy_above_hull_meV_per_atom": 93, "cohesive_energy_eV_per_atom": 2.59, "band_gap_eV": 0.0, "states_at_fermi_level_per_eV_per_atom": 0.37, "unenhanced_sommerfeld_coefficient_mJ_per_K2_per_mol_of_atoms": 0.87, "density_g_per_cm3": 8.52, "volume_Å3_per_atom": 19.45, "magnetic_order": "none", "formation_energy_with_spin_orbit_eV_per_atom": -0.417, "band_gap_with_spin_orbit_eV": 0.0, "states_at_fermi_level_with_spin_orbit_per_eV_per_atom": 0.38, "dimensions_of_bonding": 3, "is_polar": false, "nearest_neighbours_Å": {"Au–Zn": 2.53, "Zn–Zn": 2.55, "Au–Au": 2.77, "Ca–Au": 3.08}, "neighbours": {"Ca": "4 Au at 3.08 Å and 8 Zn (4 at 3.15 and 4 at 3.54 Å)", "Au1": "4 Au at 2.77 Å and 4 Zn at 2.85 Å", "Au2": "3 Zn (1 at 2.53 and 2 at 2.77 Å), 2 Au at 2.77 Å and 4 Ca at 3.08 Å", "Zn1": "8 Au (4 at 2.77 and 4 at 2.85 Å)", "Zn2 and Zn3": "8 Zn at 2.55 to 2.85 Å and 4 Ca at 3.54 Å", "Zn4": "1 Au at 2.53 Å, 4 Zn at 2.55 Å and 4 Ca at 3.15 Å"}, "lowest_mixture_of_other_formulas": [{"formula": "Ca3Au4Zn4", "space_group": "Immm", "share_of_atoms": 0.484, "formation_energy_eV_per_atom": -0.619, "structure_is_by_analogy": true}, {"formula": "CaAu2Zn4", "space_group": "P4_2/mnm", "share_of_atoms": 0.434, "formation_energy_eV_per_atom": -0.439, "structure_is_from": "Alexandria"}, {"formula": "Ca4Zn51", "space_group": "R-3", "share_of_atoms": 0.082, "formation_energy_eV_per_atom": -0.196, "structure_is_from": "the Materials Project"}], "energy_above_that_mixture_meV_per_atom": 93}, "structure": {"cell": {"a": 4.026, "c": 11.996}, "sites": [["Ca", "2g", 0, 0.5, 0.2575], ["Au", "1a", 0, 0, 0], ["Au", "2g", 0, 0.5, 0.8413], ["Zn", "1b", 0.5, 0.5, 0], ["Zn", "1c", 0.5, 0.5, 0.5], ["Zn", "1d", 0, 0, 0.5], ["Zn", "2g", 0, 0.5, 0.6301]], "relaxed_in": "r²SCAN", "before_relaxation": {"source": "a calculated one from the Alexandria database", "space_group": "P-4m2", "cell": {"a": 4.047, "c": 12.272}, "sites": [["Ca", "2g", 0, 0.5, 0.2589], ["Au", "1a", 0, 0, 0], ["Au", "2g", 0, 0.5, 0.8394], ["Zn", "1b", 0.5, 0.5, 0], ["Zn", "1c", 0.5, 0.5, 0.5], ["Zn", "1d", 0, 0, 0.5], ["Zn", "2g", 0, 0.5, 0.6303]]}}, "notes_on_the_results": {"notes": ["No lower state came from starting with parallel spins."]}, "run_times": {"relaxation_and_ground_state": ["The learned potential PET-MAD, first guess at the structure, which DFT may not use (10 atoms): 17 s on 4 vCPUs (AMD EPYC).", "r²SCAN single point, 5 runs (10 atoms): from 11 s (144 k-points, light settings) to 46 s (432 k-points) on 4 vCPUs (Intel Xeon), summing to 2.2 min.", "r²SCAN relaxation (10 atoms, 196 k-points, 5 steps): 33 s on 4 vCPUs (Intel Xeon).", "r²SCAN single point with band energies (10 atoms, 256 k-points, bands at 115 k-points): 30 s on 16 vCPUs (Intel Xeon).", "r²SCAN single point with density of states (10 atoms, 147 k-points, 1,176-point k-mesh for the density of states): 21 s on 16 vCPUs (Intel Xeon).", "r²SCAN+SOC single point with density of states (10 atoms, 147 k-points, 1,176-point k-mesh for the density of states): 2.5 min on 16 vCPUs (Intel Xeon).", "Together these used 66 vCPU-minutes."]}}